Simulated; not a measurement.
{"material": "amorphous MgO on Si", "family": "amorphous oxides melted in DFT on cubic channels", "design": {"channel": "Si", "host": "Mg", "guest": null, "share": 0.1, "nitrogen": 0}, "what": "one periodic stack of amorphous MgO and Si(001), with two interfaces", "formula": "Mg73O89Si88", "method": "A stack is periodic, with two abrupt interfaces on Si(001), and has no native oxide, interlayer, hydrogen or fixed charge. The insulator has just enough extra anions to take the electrons of the faces' cut bonds. The insulator was first melted and quenched between the faces by the learned potential PET-MAD. It was melted again by Langevin dynamics in r²SCAN (420 eV, Γ point, steps of 3 fs, every mass set to 25 u), for 3.6 ps at 4500 K, and cooled over 8.1 ps. The channel was held as the potential had left it, and its outer three planes were freed below 1100 K. Then r²SCAN relaxed it for up to about eight steps at one k-point, with the channel's inner planes held, and lined up the two sides by the potentials at their atoms. The insulator's edges are medians over 6 cells of the glass alone, which PET-MAD quenched and r²SCAN relaxed. They are from PBE0 with 1/ε∞ of exact exchange, in one snapshot of PET-MAD's zero-point and 300 K vibrations. The channel's edges are HSE06's at r²SCAN's lattice, with the valence edge raised as spin–orbit coupling raises r²SCAN's. The code is our DFT code, but for the channel's lattice and spin–orbit shift and the glass's ε∞, which are VASP's.", "check_against_measurements": {"summary": "This method failed its check, on eight pairs whose measured values were already known, all by internal photoemission in one group. The insulator's conduction edge over the channel's valence edge was 0.46 eV off about its mean miss (root mean square), where 0.35 was asked. The same stacks gave about 0.6 without the DFT melt, and one value for every pair would give 0.22. The edge lay 0.4 eV too low on silicon, on average, with ZrO₂'s 0.9 eV too low, and 0.4 eV too high on Ge and GaAs. Barriers for holes weren't scored. The channel's gap, which the barrier for electrons subtracts, is unchecked, as are the density, the permittivity and the bonds.", "properties": {}}, "caveats": ["The channel's faces keep much of the shape that the potential gave them. In trials, about three quarters of silicon's bonds to the insulator outlasted the DFT melt, and a third of Ge's and GaAs's. A silica-rich glass may melt only in part, as half or more of a silica layer's bonds outlasted it too.", "A stack has a gap if r²SCAN gives it over 0.3 eV at its one k-point. The others are averaged in, and the mean is unsound if they are the majority.", "By our own rule, a cell is partly crystallised if its cations' strongest Bragg peak is over half a perfect crystal's. Glassy ones have 0.15 to 0.4 of it, and some lie between.", "The hybrid's gaps of these glasses can miss those of real films by about 2 eV either way. Silica's is 9.9 eV against a measured 8.9 (Afanas'ev and Stesmans, 2000)."], "against_photoemission": "In this design's mean, the insulator's conduction edge over the channel's valence edge is 1.45 eV below one group's measured value, and the barrier for holes is 1.01 eV above what follows from that group's gap of the insulator. Without the DFT melt, the insulator's conduction edge over the channel's valence edge is 0.82 eV below one group's measured value, and the barrier for holes is 0.38 eV above what follows from that group's gap of the insulator.", "this_stack": {"electron_barrier_ev": null, "hole_barrier_ev": null, "r2scan_gap_at_one_k_point_ev": 0.024}, "mean_of_all_stacks": {"electron_barrier_ev": null, "hole_barrier_ev": null, "percent_with_a_gap": 25.0}, "partly_crystallised": false, "strongest_bragg_peak_of_the_cations": 0.219, "mean_atom_of_the_channel_faces": {"bonds_to_insulator_anions": 2.062, "bonds_to_insulator_cations": 0.188, "bonds_along_the_face": 0.0, "share_with_under_four_bonds": 0.0}, "largest_force_left_ev_angstrom": 0.086, "without_the_dft_melt": {"electron_barrier_ev": 1.459, "hole_barrier_ev": 3.085}, "share_of_face_bonds_that_outlasted_the_dft_melt": 0.64, "share_of_insulator_bonds_that_outlasted_it": 0.08, "oxygen_oxygen_bonds": 0, "structure_from_learned_potential": {"lattice_angstrom": [[10.88, 0.0, 0.0], [0.0, 10.88, 0.0], [0.0, 0.0, 31.553]], "sites_fractional": [["Si", 0.0105, 0.0352, 0.431], ["Si", 0.2281, 0.2429, 0.4286], ["Si", 0.0096, 0.5391, 0.4312], ["Si", 0.2202, 0.7392, 0.4294], ["Si", 0.521, 0.0201, 0.4357], ["Si", 0.7314, 0.2405, 0.4331], ["Si", 0.5074, 0.529, 0.435], ["Si", 0.7234, 0.734, 0.4322], ["Si", 0.1178, 0.3873, 0.3892], ["Si", 0.3747, 0.1254, 0.3912], ["Si", 0.1146, 0.8837, 0.3878], ["Si", 0.3682, 0.6294, 0.3893], ["Si", 0.6192, 0.3834, 0.3922], ["Si", 0.8692, 0.1355, 0.388], ["Si", 0.6211, 0.8792, 0.3899], ["Si", 0.8695, 0.6366, 0.387], ["Si", 0.9997, 0.2555, 0.3452], ["Si", 0.252, 0.0006, 0.3459], ["Si", 0.9974, 0.755, 0.3439], ["Si", 0.2502, 0.501, 0.3452], ["Si", 0.4999, 0.2524, 0.3471], ["Si", 0.7503, 0.9999, 0.3459], ["Si", 0.4975, 0.7525, 0.3459], ["Si", 0.7492, 0.4997, 0.3462], ["Si", 0.125, 0.125, 0.3017], ["Si", 0.375, 0.375, 0.3017], ["Si", 0.125, 0.625, 0.3017], ["Si", 0.375, 0.875, 0.3017], ["Si", 0.625, 0.125, 0.3017], ["Si", 0.875, 0.375, 0.3017], ["Si", 0.625, 0.625, 0.3017], ["Si", 0.875, 0.875, 0.3017], ["Si", 0.0, 0.0, 0.2586], ["Si", 0.25, 0.25, 0.2586], ["Si", 0.0, 0.5, 0.2586], ["Si", 0.25, 0.75, 0.2586], ["Si", 0.5, 0.0, 0.2586], ["Si", 0.75, 0.25, 0.2586], ["Si", 0.5, 0.5, 0.2586], ["Si", 0.75, 0.75, 0.2586], ["Si", 0.125, 0.375, 0.2155], ["Si", 0.375, 0.125, 0.2155], ["Si", 0.125, 0.875, 0.2155], ["Si", 0.375, 0.625, 0.2155], ["Si", 0.625, 0.375, 0.2155], ["Si", 0.875, 0.125, 0.2155], ["Si", 0.625, 0.875, 0.2155], ["Si", 0.875, 0.625, 0.2155], ["Si", 0.0, 0.25, 0.1724], ["Si", 0.25, 0.0, 0.1724], ["Si", 0.0, 0.75, 0.1724], ["Si", 0.25, 0.5, 0.1724], ["Si", 0.5, 0.25, 0.1724], ["Si", 0.75, 0.0, 0.1724], ["Si", 0.5, 0.75, 0.1724], ["Si", 0.75, 0.5, 0.1724], ["Si", 0.125, 0.125, 0.1293], ["Si", 0.375, 0.375, 0.1293], ["Si", 0.125, 0.625, 0.1293], ["Si", 0.375, 0.875, 0.1293], ["Si", 0.625, 0.125, 0.1293], ["Si", 0.875, 0.375, 0.1293], ["Si", 0.625, 0.625, 0.1293], ["Si", 0.875, 0.875, 0.1293], ["Si", 0.9985, 0.0009, 0.0844], ["Si", 0.2521, 0.2498, 0.0866], ["Si", 0.0016, 0.5, 0.0895], ["Si", 0.25, 0.7512, 0.0839], ["Si", 0.5091, 0.9908, 0.0876], ["Si", 0.7527, 0.2496, 0.0855], ["Si", 0.5044, 0.4974, 0.0839], ["Si", 0.7526, 0.7467, 0.0831], ["Si", 0.1282, 0.3858, 0.0464], ["Si", 0.3879, 0.123, 0.0487], ["Si", 0.1287, 0.8864, 0.0394], ["Si", 0.377, 0.6198, 0.0403], ["Si", 0.6401, 0.3792, 0.0399], ["Si", 0.8727, 0.1243, 0.0403], ["Si", 0.6266, 0.8708, 0.0382], ["Si", 0.8894, 0.6183, 0.043], ["Si", 0.9967, 0.2713, 0.0052], ["Si", 0.2884, 0.9943, 0.0002], ["Si", 0.0247, 0.7328, 0.0001], ["Si", 0.2258, 0.5204, 0.9971], ["Si", 0.5222, 0.2328, 0.0045], ["Si", 0.7261, 0.0197, 0.9946], ["Si", 0.4771, 0.7629, 0.9958], ["Si", 0.796, 0.4765, 0.9958], ["Mg", 0.6422, 0.1469, 0.508], ["O", 0.8661, 0.8397, 0.6583], ["Mg", 0.3215, 0.6228, 0.5878], ["O", 0.7723, 0.265, 0.4819], ["O", 0.7631, 0.5486, 0.9525], ["O", 0.2814, 0.4492, 0.8537], ["Mg", 0.3505, 0.5948, 0.6868], ["O", 0.3602, 0.862, 0.9861], ["Mg", 0.5527, 0.5957, 0.5246], ["O", 0.532, 0.7676, 0.5398], ["O", 0.9282, 0.5053, 0.4714], ["Mg", 0.2736, 0.0244, 0.8946], ["Mg", 0.4916, 0.5893, 0.7526], ["O", 0.2164, 0.1527, 0.6494], ["Mg", 0.8815, 0.6536, 0.9132], ["O", 0.0596, 0.8187, 0.5355], ["O", 0.1495, 0.6504, 0.9813], ["Mg", 0.8298, 0.3849, 0.6278], ["O", 0.4858, 0.2753, 0.7312], ["Mg", 0.5113, 0.0943, 0.7348], ["Mg", 0.215, 0.779, 0.7503], ["Mg", 0.7741, 0.7511, 0.7559], ["Mg", 0.2694, 0.2618, 0.9499], ["Mg", 0.6688, 0.8678, 0.5228], ["Mg", 0.3915, 0.8473, 0.514], ["Mg", 0.0551, 0.2912, 0.7699], ["Mg", 0.1771, 0.7336, 0.6497], ["Mg", 0.6584, 0.3222, 0.8583], ["Mg", 0.1009, 0.6489, 0.5239], ["O", 0.5045, 0.9766, 0.4853], ["O", 0.2992, 0.0771, 0.9579], ["O", 0.6259, 0.1303, 0.4437], ["Mg", 0.2169, 0.2828, 0.8477], ["O", 0.7389, 0.3475, 0.6832], ["O", 0.488, 0.7044, 0.8202], ["Mg", 0.9751, 0.9078, 0.9203], ["O", 0.224, 0.233, 0.7884], ["O", 0.773, 0.7787, 0.4786], ["Mg", 0.957, 0.7044, 0.6879], ["Mg", 0.72, 0.5296, 0.6928], ["O", 0.0489, 0.2676, 0.8645], ["O", 0.9786, 0.9869, 0.4781], ["O", 0.262, 0.2825, 0.5655], ["Mg", 0.1782, 0.5312, 0.8971], ["O", 0.4525, 0.5003, 0.4818], ["Mg", 0.3971, 0.1225, 0.6433], ["Mg", 0.2333, 0.9956, 0.6839], ["Mg", 0.1483, 0.8232, 0.8586], ["O", 0.2219, 0.0457, 0.5327], ["Mg", 0.0045, 0.0133, 0.7412], ["O", 0.9605, 0.1338, 0.785], ["Mg", 0.3721, 0.333, 0.7744], ["O", 0.4502, 0.2797, 0.963], ["O", 0.8024, 0.7867, 0.5642], ["Mg", 0.4917, 0.8406, 0.7762], ["O", 0.6917, 0.1343, 0.7445], ["O", 0.8461, 0.6144, 0.724], ["O", 0.3907, 0.742, 0.7344], ["O", 0.2703, 0.8175, 0.4698], ["O", 0.0305, 0.6326, 0.6364], ["O", 0.9961, 0.5415, 0.8824], ["O", 0.003, 0.2804, 0.5385], ["Mg", 0.4308, 0.3652, 0.8719], ["Mg", 0.7851, 0.1758, 0.6915], ["Mg", 0.8725, 0.1627, 0.5608], ["O", 0.1433, 0.6615, 0.7089], ["O", 0.4437, 0.0127, 0.787], ["Mg", 0.633, 0.3113, 0.771], ["Mg", 0.4829, 0.1268, 0.9245], ["O", 0.6807, 0.7148, 0.8842], ["Mg", 0.3153, 0.6142, 0.8265], ["Mg", 0.9937, 0.6463, 0.8276], ["O", 0.1799, 0.0005, 0.8398], ["O", 0.7106, 0.9746, 0.8357], ["Mg", 0.7371, 0.8802, 0.6151], ["O", 0.085, 0.2241, 0.9665], ["O", 0.8086, 0.6663, 0.8099], ["O", 0.3599, 0.7298, 0.644], ["O", 0.641, 0.5035, 0.7688], ["O", 0.265, 0.2925, 0.4752], ["Mg", 0.0259, 0.0952, 0.8405], ["O", 0.7869, 0.365, 0.8198], ["Mg", 0.7879, 0.8126, 0.8471], ["Mg", 0.258, 0.7704, 0.9396], ["O", 0.4531, 0.9718, 0.887], ["Mg", 0.0816, 0.2435, 0.677], ["O", 0.956, 0.7931, 0.8692], ["O", 0.6142, 0.6339, 0.4458], ["O", 0.1754, 0.9566, 0.7412], ["O", 0.158, 0.705, 0.8046], ["O", 0.5756, 0.4722, 0.8786], ["O", 0.708, 0.5056, 0.5286], ["O", 0.6095, 0.1181, 0.9841], ["Mg", 0.6191, 0.1463, 0.6045], ["Mg", 0.1589, 0.9142, 0.5786], ["Mg", 0.3788, 0.1374, 0.5495], ["O", 0.2702, 0.4988, 0.6401], ["Mg", 0.1024, 0.4847, 0.6626], ["O", 0.4628, 0.0341, 0.5929], ["O", 0.2409, 0.4494, 0.952], ["Mg", 0.6127, 0.5896, 0.9231], ["Mg", 0.3654, 0.3771, 0.6083], ["Mg", 0.5335, 0.0775, 0.8386], ["Mg", 0.9729, 0.9825, 0.6437], ["Mg", 0.142, 0.1997, 0.5096], ["O", 0.9559, 0.5577, 0.5519], ["O", 0.2204, 0.5304, 0.5447], ["Mg", 0.5069, 0.7972, 0.8809], ["O", 0.1369, 0.9026, 0.6423], ["O", 0.122, 0.1373, 0.4447], ["O", 0.2985, 0.8006, 0.5661], ["Mg", 0.1455, 0.5264, 0.754], ["O", 0.3301, 0.5092, 0.7633], ["O", 0.7212, 0.049, 0.6489], ["Mg", 0.7474, 0.9258, 0.6983], ["O", 0.7763, 0.9738, 0.9497], ["O", 0.5906, 0.7988, 0.6347], ["Mg", 0.9104, 0.9176, 0.5359], ["O", 0.7487, 0.0294, 0.5403], ["O", 0.267, 0.6911, 0.8851], ["Mg", 0.9886, 0.2085, 0.9171], ["O", 0.5113, 0.28, 0.8197], ["O", 0.9273, 0.0637, 0.8915], ["Mg", 0.6156, 0.3817, 0.5621], ["O", 0.0082, 0.4707, 0.7925], ["O", 0.6243, 0.8317, 0.7323], ["Mg", 0.0796, 0.4305, 0.5696], ["O", 0.7507, 0.2758, 0.5852], ["O", 0.9466, 0.7648, 0.9584], ["Mg", 0.638, 0.5926, 0.8323], ["O", 0.156, 0.9003, 0.9186], ["O", 0.0964, 0.38, 0.7158], ["O", 0.7557, 0.554, 0.6302], ["Mg", 0.8864, 0.6553, 0.6012], ["O", 0.4953, 0.7109, 0.9476], ["Mg", 0.4492, 0.8494, 0.5986], ["O", 0.0239, 0.346, 0.6263], ["Mg", 0.7934, 0.0467, 0.785], ["Mg", 0.7489, 0.0478, 0.8929], ["O", 0.8626, 0.9077, 0.7495], ["O", 0.4809, 0.514, 0.5797], ["O", 0.5317, 0.5409, 0.6853], ["Mg", 0.2632, 0.0515, 0.7876], ["O", 0.1184, 0.638, 0.451], ["O", 0.4169, 0.0036, 0.6893], ["Mg", 0.8244, 0.6409, 0.5183], ["Mg", 0.143, 0.9235, 0.4951], ["Mg", 0.122, 0.1908, 0.5954], ["O", 0.4944, 0.2694, 0.6316], ["O", 0.6244, 0.1723, 0.8887], ["Mg", 0.4841, 0.8267, 0.6865], ["Mg", 0.582, 0.6174, 0.6262], ["O", 0.3279, 0.2146, 0.8909], ["O", 0.521, 0.2439, 0.5375], ["O", 0.995, 0.0468, 0.5849], ["Mg", 0.9469, 0.4021, 0.8463], ["O", 0.963, 0.112, 0.6896], ["Mg", 0.8275, 0.5057, 0.7763], ["Mg", 0.5503, 0.3538, 0.6818], ["O", 0.8923, 0.3628, 0.9815], ["Mg", 0.3321, 0.4069, 0.5171], ["Mg", 0.861, 0.3977, 0.5148]]}, "structure_after_r2scan_melt": {"lattice_angstrom": [[10.88, 0.0, 0.0], [0.0, 10.88, 0.0], [0.0, 0.0, 31.553]], "sites_fractional": [["Si", 0.0371, 0.0205, 0.4342], ["Si", 0.2407, 0.2289, 0.4268], ["Si", 0.0237, 0.5239, 0.4332], ["Si", 0.2416, 0.727, 0.4261], ["Si", 0.512, 0.0183, 0.4313], ["Si", 0.7364, 0.2224, 0.4259], ["Si", 0.5247, 0.5089, 0.4332], ["Si", 0.7377, 0.7244, 0.4335], ["Si", 0.1238, 0.3758, 0.3894], ["Si", 0.3802, 0.1236, 0.3853], ["Si", 0.13, 0.8741, 0.3883], ["Si", 0.3839, 0.6126, 0.3884], ["Si", 0.6246, 0.3708, 0.3882], ["Si", 0.8862, 0.1154, 0.3889], ["Si", 0.6247, 0.8699, 0.3929], ["Si", 0.8785, 0.6239, 0.3887], ["Si", 0.9999, 0.2509, 0.3455], ["Si", 0.2512, 0.9992, 0.3448], ["Si", 0.0008, 0.7526, 0.3446], ["Si", 0.2491, 0.4941, 0.3443], ["Si", 0.502, 0.2532, 0.3434], ["Si", 0.7499, 0.9947, 0.3469], ["Si", 0.4998, 0.7511, 0.3465], ["Si", 0.75, 0.4987, 0.3461], ["Si", 0.125, 0.125, 0.3017], ["Si", 0.375, 0.375, 0.3017], ["Si", 0.125, 0.625, 0.3017], ["Si", 0.375, 0.875, 0.3017], ["Si", 0.625, 0.125, 0.3017], ["Si", 0.875, 0.375, 0.3017], ["Si", 0.625, 0.625, 0.3017], ["Si", 0.875, 0.875, 0.3017], ["Si", 0.0, 0.0, 0.2586], ["Si", 0.25, 0.25, 0.2586], ["Si", 0.0, 0.5, 0.2586], ["Si", 0.25, 0.75, 0.2586], ["Si", 0.5, 0.0, 0.2586], ["Si", 0.75, 0.25, 0.2586], ["Si", 0.5, 0.5, 0.2586], ["Si", 0.75, 0.75, 0.2586], ["Si", 0.125, 0.375, 0.2155], ["Si", 0.375, 0.125, 0.2155], ["Si", 0.125, 0.875, 0.2155], ["Si", 0.375, 0.625, 0.2155], ["Si", 0.625, 0.375, 0.2155], ["Si", 0.875, 0.125, 0.2155], ["Si", 0.625, 0.875, 0.2155], ["Si", 0.875, 0.625, 0.2155], ["Si", 0.0, 0.25, 0.1724], ["Si", 0.25, 0.0, 0.1724], ["Si", 0.0, 0.75, 0.1724], ["Si", 0.25, 0.5, 0.1724], ["Si", 0.5, 0.25, 0.1724], ["Si", 0.75, 0.0, 0.1724], ["Si", 0.5, 0.75, 0.1724], ["Si", 0.75, 0.5, 0.1724], ["Si", 0.125, 0.125, 0.1293], ["Si", 0.375, 0.375, 0.1293], ["Si", 0.125, 0.625, 0.1293], ["Si", 0.375, 0.875, 0.1293], ["Si", 0.625, 0.125, 0.1293], ["Si", 0.875, 0.375, 0.1293], ["Si", 0.625, 0.625, 0.1293], ["Si", 0.875, 0.875, 0.1293], ["Si", 0.9957, 0.0034, 0.087], ["Si", 0.2488, 0.2523, 0.085], ["Si", 0.9946, 0.5026, 0.0867], ["Si", 0.2527, 0.7486, 0.0844], ["Si", 0.5043, 0.9998, 0.0861], ["Si", 0.7478, 0.2542, 0.0873], ["Si", 0.4983, 0.5004, 0.0858], ["Si", 0.7462, 0.7541, 0.0845], ["Si", 0.1215, 0.3816, 0.0443], ["Si", 0.3812, 0.1253, 0.0448], ["Si", 0.1042, 0.8699, 0.0439], ["Si", 0.3828, 0.6248, 0.0381], ["Si", 0.6299, 0.3816, 0.0443], ["Si", 0.8713, 0.1301, 0.0433], ["Si", 0.6295, 0.8842, 0.0397], ["Si", 0.8597, 0.6147, 0.0417], ["Si", 0.9766, 0.2755, 0.0034], ["Si", 0.3016, 0.9998, 0.9923], ["Si", 0.9972, 0.7235, 0.0025], ["Si", 0.2225, 0.5193, 0.0004], ["Si", 0.5228, 0.2395, 0.0045], ["Si", 0.7349, 0.0318, 0.9961], ["Si", 0.491, 0.7788, 0.996], ["Si", 0.7661, 0.4765, 0.9953], ["Mg", 0.5451, 0.3694, 0.5361], ["O", 0.6516, 0.2171, 0.7004], ["Mg", 0.5559, 0.5731, 0.6566], ["O", 0.9644, 0.2175, 0.5441], ["O", 0.7296, 0.5254, 0.9469], ["O", 0.9584, 0.4988, 0.8901], ["Mg", 0.334, 0.9679, 0.5913], ["O", 0.3647, 0.8618, 0.9872], ["Mg", 0.3081, 0.425, 0.4993], ["O", 0.2593, 0.0965, 0.5547], ["O", 0.5668, 0.1879, 0.5417], ["Mg", 0.3071, 0.1006, 0.6758], ["Mg", 0.0019, 0.0308, 0.7354], ["O", 0.9013, 0.1786, 0.7067], ["Mg", 0.6954, 0.9608, 0.7774], ["O", 0.0141, 0.7046, 0.6283], ["O", 0.1246, 0.638, 0.9884], ["Mg", 0.0324, 0.5603, 0.5331], ["O", 0.1249, 0.2094, 0.6307], ["Mg", 0.3789, 0.9153, 0.8991], ["Mg", 0.619, 0.8757, 0.6442], ["Mg", 0.8463, 0.631, 0.6135], ["Mg", 0.1169, 0.4232, 0.9095], ["Mg", 0.8476, 0.0993, 0.5797], ["Mg", 0.1011, 0.8154, 0.5864], ["Mg", 0.7879, 0.4207, 0.8934], ["Mg", 0.0445, 0.5346, 0.7304], ["Mg", 0.1861, 0.7872, 0.9555], ["Mg", 0.3245, 0.4963, 0.5804], ["O", 0.4612, 0.0043, 0.4813], ["O", 0.282, 0.0038, 0.8564], ["O", 0.6298, 0.1154, 0.44], ["Mg", 0.2852, 0.3519, 0.8486], ["O", 0.4798, 0.5568, 0.5968], ["O", 0.251, 0.4592, 0.9541], ["Mg", 0.1486, 0.1325, 0.926], ["O", 0.733, 0.0223, 0.6259], ["O", 0.9731, 0.4799, 0.48], ["Mg", 0.0737, 0.5922, 0.8401], ["Mg", 0.387, 0.8823, 0.8056], ["O", 0.4278, 0.0513, 0.7891], ["O", 0.0079, 0.9784, 0.483], ["O", 0.4501, 0.4482, 0.695], ["Mg", 0.5312, 0.4345, 0.8348], ["O", 0.4835, 0.4721, 0.4824], ["Mg", 0.282, 0.24, 0.5953], ["Mg", 0.5621, 0.7754, 0.7243], ["Mg", 0.5317, 0.174, 0.7583], ["O", 0.0048, 0.9755, 0.5919], ["Mg", 0.5705, 0.4825, 0.7471], ["O", 0.7688, 0.414, 0.7432], ["Mg", 0.257, 0.0971, 0.7636], ["O", 0.4826, 0.3052, 0.9604], ["O", 0.2533, 0.94, 0.648], ["Mg", 0.1547, 0.8564, 0.8521], ["O", 0.3975, 0.8198, 0.7427], ["O", 0.2482, 0.7471, 0.8144], ["O", 0.1517, 0.1057, 0.7083], ["O", 0.2981, 0.7771, 0.4702], ["O", 0.2191, 0.4592, 0.6268], ["O", 0.0174, 0.0475, 0.8885], ["O", 0.5509, 0.7498, 0.5323], ["Mg", 0.6166, 0.6378, 0.9165], ["Mg", 0.7935, 0.2364, 0.7558], ["Mg", 0.5671, 0.2053, 0.9174], ["O", 0.1786, 0.3988, 0.7286], ["O", 0.7427, 0.2425, 0.8975], ["Mg", 0.3402, 0.6568, 0.8643], ["Mg", 0.5916, 0.6812, 0.825], ["O", 0.4836, 0.5522, 0.8874], ["Mg", 0.2752, 0.495, 0.6835], ["Mg", 0.929, 0.0583, 0.8176], ["O", 0.7921, 0.9737, 0.8554], ["O", 0.4868, 0.8088, 0.8561], ["Mg", 0.0864, 0.0336, 0.6486], ["O", 0.2992, 0.0477, 0.9444], ["O", 0.7074, 0.4903, 0.8409], ["O", 0.9706, 0.9191, 0.6821], ["O", 0.4995, 0.3438, 0.7817], ["O", 0.3121, 0.2692, 0.4703], ["Mg", 0.9, 0.6588, 0.9064], ["O", 0.6974, 0.7843, 0.7878], ["Mg", 0.8336, 0.8065, 0.8306], ["Mg", 0.8818, 0.1498, 0.9221], ["O", 0.7996, 0.0007, 0.9494], ["Mg", 0.824, 0.8129, 0.7329], ["O", 0.9156, 0.2502, 0.8031], ["O", 0.633, 0.6139, 0.4454], ["O", 0.0064, 0.5005, 0.7916], ["O", 0.0213, 0.214, 0.9589], ["O", 0.4462, 0.296, 0.8721], ["O", 0.7859, 0.7483, 0.4816], ["O", 0.6224, 0.1358, 0.9832], ["Mg", 0.9945, 0.2986, 0.5981], ["Mg", 0.076, 0.2725, 0.6902], ["Mg", 0.0792, 0.0816, 0.5357], ["O", 0.206, 0.6606, 0.7046], ["Mg", 0.458, 0.7356, 0.5894], ["O", 0.7104, 0.4541, 0.5358], ["O", 0.1725, 0.2642, 0.8859], ["Mg", 0.4044, 0.4217, 0.9217], ["Mg", 0.6802, 0.1128, 0.5033], ["Mg", 0.7012, 0.1292, 0.8508], ["Mg", 0.0514, 0.7558, 0.6856], ["Mg", 0.6651, 0.8671, 0.5596], ["O", 0.7757, 0.2525, 0.4745], ["O", 0.2898, 0.8093, 0.5624], ["Mg", 0.421, 0.1216, 0.8464], ["O", 0.9253, 0.6741, 0.7191], ["O", 0.1359, 0.1321, 0.4442], ["O", 0.7753, 0.9869, 0.5339], ["Mg", 0.811, 0.3247, 0.6748], ["O", 0.5519, 0.0528, 0.8852], ["O", 0.0286, 0.7419, 0.5355], ["Mg", 0.3282, 0.8055, 0.6845], ["O", 0.5492, 0.768, 0.949], ["O", 0.4665, 0.585, 0.7934], ["Mg", 0.9033, 0.8568, 0.51], ["O", 0.4869, 0.7574, 0.6565], ["O", 0.0993, 0.0363, 0.7946], ["Mg", 0.9105, 0.9073, 0.9079], ["O", 0.638, 0.6222, 0.7135], ["O", 0.7441, 0.7398, 0.8855], ["Mg", 0.4204, 0.8447, 0.5072], ["O", 0.9759, 0.4317, 0.6779], ["O", 0.7485, 0.7789, 0.607], ["Mg", 0.8713, 0.3516, 0.509], ["O", 0.5185, 0.9314, 0.5914], ["O", 0.159, 0.9439, 0.9996], ["Mg", 0.3221, 0.6694, 0.7652], ["O", 0.9732, 0.7776, 0.9525], ["O", 0.2233, 0.5129, 0.8632], ["O", 0.68, 0.9101, 0.7069], ["Mg", 0.0738, 0.3339, 0.786], ["O", 0.2547, 0.785, 0.9021], ["Mg", 0.5714, 0.1075, 0.5986], ["O", 0.3662, 0.3393, 0.5508], ["Mg", 0.6365, 0.8901, 0.8846], ["Mg", 0.8394, 0.4417, 0.8016], ["O", 0.8756, 0.9471, 0.7704], ["O", 0.6815, 0.1317, 0.7907], ["O", 0.3845, 0.1908, 0.7202], ["Mg", 0.1549, 0.1295, 0.8433], ["O", 0.1317, 0.6322, 0.4454], ["O", 0.7404, 0.5069, 0.644], ["Mg", 0.0594, 0.5264, 0.632], ["Mg", 0.2008, 0.7161, 0.5156], ["Mg", 0.6484, 0.6131, 0.5107], ["O", 0.8225, 0.2579, 0.6153], ["O", 0.99, 0.7607, 0.8602], ["Mg", 0.4917, 0.2756, 0.679], ["Mg", 0.387, 0.1601, 0.5154], ["O", 0.2331, 0.2566, 0.7998], ["O", 0.9429, 0.4832, 0.5829], ["O", 0.2152, 0.5473, 0.5321], ["Mg", 0.7957, 0.5541, 0.7053], ["O", 0.4249, 0.1702, 0.6313], ["Mg", 0.7657, 0.4107, 0.5919], ["Mg", 0.8765, 0.8894, 0.6278], ["O", 0.8735, 0.3756, 0.9848], ["Mg", 0.7542, 0.0769, 0.6851], ["Mg", 0.3367, 0.3373, 0.7526]]}, "structure_after_r2scan": {"lattice_angstrom": [[10.88, 0.0, 0.0], [0.0, 10.88, 0.0], [0.0, 0.0, 31.553]], "sites_fractional": [["Si", 0.0322, 0.0201, 0.4352], ["Si", 0.2375, 0.2266, 0.4279], ["Si", 0.0225, 0.5227, 0.4344], ["Si", 0.2361, 0.7267, 0.4266], ["Si", 0.5089, 0.0201, 0.4319], ["Si", 0.7322, 0.2212, 0.4267], ["Si", 0.5184, 0.5102, 0.4348], ["Si", 0.7337, 0.7215, 0.4335], ["Si", 0.1247, 0.3761, 0.3905], ["Si", 0.3743, 0.1204, 0.3852], ["Si", 0.1249, 0.8741, 0.3889], ["Si", 0.3786, 0.6142, 0.3882], ["Si", 0.6236, 0.372, 0.3893], ["Si", 0.8818, 0.1153, 0.3892], ["Si", 0.6211, 0.8686, 0.3927], ["Si", 0.8778, 0.6226, 0.3897], ["Si", 0.9995, 0.2499, 0.3458], ["Si", 0.2481, 0.9956, 0.3437], ["Si", 0.9982, 0.7506, 0.3452], ["Si", 0.2488, 0.4959, 0.3447], ["Si", 0.4993, 0.2505, 0.3442], ["Si", 0.7482, 0.9942, 0.3465], ["Si", 0.4993, 0.7481, 0.3458], ["Si", 0.7502, 0.4984, 0.3456], ["Si", 0.125, 0.125, 0.3017], ["Si", 0.375, 0.375, 0.3017], ["Si", 0.125, 0.625, 0.3017], ["Si", 0.375, 0.875, 0.3017], ["Si", 0.625, 0.125, 0.3017], ["Si", 0.875, 0.375, 0.3017], ["Si", 0.625, 0.625, 0.3017], ["Si", 0.875, 0.875, 0.3017], ["Si", 0.0, 0.0, 0.2586], ["Si", 0.25, 0.25, 0.2586], ["Si", 0.0, 0.5, 0.2586], ["Si", 0.25, 0.75, 0.2586], ["Si", 0.5, 0.0, 0.2586], ["Si", 0.75, 0.25, 0.2586], ["Si", 0.5, 0.5, 0.2586], ["Si", 0.75, 0.75, 0.2586], ["Si", 0.125, 0.375, 0.2155], ["Si", 0.375, 0.125, 0.2155], ["Si", 0.125, 0.875, 0.2155], ["Si", 0.375, 0.625, 0.2155], ["Si", 0.625, 0.375, 0.2155], ["Si", 0.875, 0.125, 0.2155], ["Si", 0.625, 0.875, 0.2155], ["Si", 0.875, 0.625, 0.2155], ["Si", 0.0, 0.25, 0.1724], ["Si", 0.25, 0.0, 0.1724], ["Si", 0.0, 0.75, 0.1724], ["Si", 0.25, 0.5, 0.1724], ["Si", 0.5, 0.25, 0.1724], ["Si", 0.75, 0.0, 0.1724], ["Si", 0.5, 0.75, 0.1724], ["Si", 0.75, 0.5, 0.1724], ["Si", 0.125, 0.125, 0.1293], ["Si", 0.375, 0.375, 0.1293], ["Si", 0.125, 0.625, 0.1293], ["Si", 0.375, 0.875, 0.1293], ["Si", 0.625, 0.125, 0.1293], ["Si", 0.875, 0.375, 0.1293], ["Si", 0.625, 0.625, 0.1293], ["Si", 0.875, 0.875, 0.1293], ["Si", 0.9947, 0.0043, 0.086], ["Si", 0.2467, 0.2533, 0.0848], ["Si", 0.9961, 0.5026, 0.0856], ["Si", 0.2498, 0.7529, 0.0829], ["Si", 0.5027, 0.0002, 0.0862], ["Si", 0.748, 0.2533, 0.0877], ["Si", 0.4971, 0.5042, 0.0843], ["Si", 0.7471, 0.7529, 0.0837], ["Si", 0.1231, 0.3828, 0.0419], ["Si", 0.3784, 0.1275, 0.0442], ["Si", 0.1001, 0.8677, 0.0427], ["Si", 0.3812, 0.63, 0.0371], ["Si", 0.6277, 0.3786, 0.0443], ["Si", 0.8698, 0.1315, 0.0442], ["Si", 0.631, 0.8869, 0.0398], ["Si", 0.8594, 0.6144, 0.0406], ["Si", 0.9755, 0.274, 0.0032], ["Si", 0.2986, 0.0026, 0.9916], ["Si", 0.9948, 0.7238, 0.0], ["Si", 0.2251, 0.5258, 0.9978], ["Si", 0.5229, 0.2383, 0.0042], ["Si", 0.736, 0.0348, 0.9958], ["Si", 0.4926, 0.7838, 0.9961], ["Si", 0.7628, 0.4714, 0.9956], ["Mg", 0.534, 0.3901, 0.5449], ["O", 0.6499, 0.2259, 0.7002], ["Mg", 0.5581, 0.5735, 0.6553], ["O", 0.962, 0.2198, 0.5439], ["O", 0.7201, 0.5145, 0.9477], ["O", 0.9565, 0.5031, 0.8925], ["Mg", 0.3294, 0.9596, 0.5927], ["O", 0.3714, 0.8714, 0.983], ["Mg", 0.3029, 0.426, 0.4991], ["O", 0.2572, 0.0899, 0.5548], ["O", 0.5638, 0.1979, 0.5451], ["Mg", 0.3062, 0.1009, 0.6764], ["Mg", 0.0033, 0.04, 0.7374], ["O", 0.8999, 0.1813, 0.7082], ["Mg", 0.6905, 0.9688, 0.7712], ["O", 0.0086, 0.7096, 0.6284], ["O", 0.1254, 0.6425, 0.9857], ["Mg", 0.0252, 0.5594, 0.5334], ["O", 0.1227, 0.2125, 0.6313], ["Mg", 0.3733, 0.9311, 0.9], ["Mg", 0.6131, 0.8664, 0.6481], ["Mg", 0.8412, 0.6357, 0.6122], ["Mg", 0.1206, 0.4422, 0.9046], ["Mg", 0.8456, 0.1031, 0.5796], ["Mg", 0.0957, 0.8151, 0.5856], ["Mg", 0.793, 0.4223, 0.8949], ["Mg", 0.0495, 0.5426, 0.7303], ["Mg", 0.177, 0.7942, 0.9526], ["Mg", 0.3126, 0.495, 0.5814], ["O", 0.4633, 0.0078, 0.4822], ["O", 0.282, 0.019, 0.8554], ["O", 0.6254, 0.1162, 0.441], ["Mg", 0.2893, 0.3614, 0.8477], ["O", 0.4849, 0.539, 0.5917], ["O", 0.2544, 0.4724, 0.9505], ["Mg", 0.1509, 0.1461, 0.9249], ["O", 0.7294, 0.0238, 0.6253], ["O", 0.9709, 0.4751, 0.4808], ["Mg", 0.0976, 0.6283, 0.8323], ["Mg", 0.3901, 0.8913, 0.8057], ["O", 0.4341, 0.0593, 0.7894], ["O", 0.0053, 0.9781, 0.4841], ["O", 0.449, 0.4506, 0.6949], ["Mg", 0.5437, 0.4297, 0.837], ["O", 0.4757, 0.4764, 0.4838], ["Mg", 0.2767, 0.2339, 0.5962], ["Mg", 0.5668, 0.7511, 0.744], ["Mg", 0.534, 0.1852, 0.7588], ["O", 0.0006, 0.9773, 0.5927], ["Mg", 0.5753, 0.4868, 0.7459], ["O", 0.7698, 0.4225, 0.7451], ["Mg", 0.2604, 0.1046, 0.7637], ["O", 0.4808, 0.3066, 0.9605], ["O", 0.2479, 0.9382, 0.6497], ["Mg", 0.1515, 0.8822, 0.8483], ["O", 0.4013, 0.8282, 0.7424], ["O", 0.2387, 0.7514, 0.8135], ["O", 0.1513, 0.1084, 0.7096], ["O", 0.2981, 0.7808, 0.47], ["O", 0.2137, 0.4678, 0.6297], ["O", 0.0196, 0.0601, 0.8861], ["O", 0.5507, 0.7517, 0.5333], ["Mg", 0.6198, 0.6355, 0.9182], ["Mg", 0.7979, 0.2444, 0.757], ["Mg", 0.5731, 0.2062, 0.9197], ["O", 0.1794, 0.4038, 0.7289], ["O", 0.7444, 0.2453, 0.8963], ["Mg", 0.3437, 0.674, 0.8661], ["Mg", 0.5985, 0.6812, 0.8315], ["O", 0.4885, 0.5579, 0.8845], ["Mg", 0.2795, 0.5029, 0.6841], ["Mg", 0.9304, 0.0655, 0.8201], ["O", 0.7946, 0.9788, 0.8583], ["O", 0.4806, 0.8168, 0.8568], ["Mg", 0.083, 0.0367, 0.6495], ["O", 0.2963, 0.06, 0.9446], ["O", 0.7141, 0.4879, 0.8415], ["O", 0.9635, 0.9228, 0.684], ["O", 0.4981, 0.3539, 0.7819], ["O", 0.3075, 0.2689, 0.4709], ["Mg", 0.9026, 0.6683, 0.9001], ["O", 0.6821, 0.7964, 0.7907], ["Mg", 0.8317, 0.8233, 0.8255], ["Mg", 0.8843, 0.1565, 0.9214], ["O", 0.8049, 0.0069, 0.9501], ["Mg", 0.8393, 0.8312, 0.7261], ["O", 0.9294, 0.2578, 0.8023], ["O", 0.6283, 0.6132, 0.4465], ["O", 0.0178, 0.516, 0.7911], ["O", 0.0201, 0.209, 0.9593], ["O", 0.4494, 0.3029, 0.8719], ["O", 0.7806, 0.7474, 0.482], ["O", 0.6227, 0.1351, 0.9814], ["Mg", 0.996, 0.2998, 0.5978], ["Mg", 0.0766, 0.2782, 0.6906], ["Mg", 0.0809, 0.0848, 0.5325], ["O", 0.2094, 0.6668, 0.7065], ["Mg", 0.4561, 0.723, 0.5872], ["O", 0.7112, 0.4564, 0.5373], ["O", 0.1734, 0.2775, 0.8848], ["Mg", 0.4108, 0.4263, 0.9217], ["Mg", 0.6723, 0.1153, 0.5042], ["Mg", 0.6946, 0.1276, 0.8513], ["Mg", 0.0578, 0.7644, 0.6855], ["Mg", 0.6581, 0.8727, 0.5618], ["O", 0.7724, 0.2485, 0.4752], ["O", 0.2857, 0.8033, 0.5628], ["Mg", 0.4219, 0.1314, 0.846], ["O", 0.9301, 0.6791, 0.718], ["O", 0.1327, 0.1295, 0.4456], ["O", 0.7693, 0.9888, 0.5344], ["Mg", 0.8106, 0.3287, 0.6767], ["O", 0.5479, 0.0573, 0.8849], ["O", 0.0239, 0.7423, 0.5346], ["Mg", 0.3378, 0.8045, 0.6841], ["O", 0.5562, 0.7696, 0.95], ["O", 0.4847, 0.613, 0.7856], ["Mg", 0.8958, 0.8599, 0.5102], ["O", 0.4741, 0.7424, 0.6502], ["O", 0.1001, 0.0369, 0.7953], ["Mg", 0.9138, 0.9165, 0.9061], ["O", 0.6401, 0.6279, 0.7103], ["O", 0.7357, 0.7362, 0.8817], ["Mg", 0.4197, 0.8486, 0.5077], ["O", 0.9717, 0.438, 0.6807], ["O", 0.7425, 0.78, 0.609], ["Mg", 0.8663, 0.3518, 0.5098], ["O", 0.5097, 0.9346, 0.5932], ["O", 0.1589, 0.9402, 0.9978], ["Mg", 0.3195, 0.6811, 0.7643], ["O", 0.973, 0.7779, 0.9502], ["O", 0.2265, 0.5248, 0.8598], ["O", 0.6836, 0.9191, 0.7079], ["Mg", 0.0822, 0.3467, 0.7855], ["O", 0.2462, 0.7999, 0.8994], ["Mg", 0.5643, 0.1064, 0.6], ["O", 0.3533, 0.3388, 0.5522], ["Mg", 0.6329, 0.8917, 0.8863], ["Mg", 0.8492, 0.4503, 0.8023], ["O", 0.8752, 0.9469, 0.7731], ["O", 0.6861, 0.1382, 0.7899], ["O", 0.3848, 0.1958, 0.7205], ["Mg", 0.1522, 0.1431, 0.8426], ["O", 0.1301, 0.6287, 0.4475], ["O", 0.7407, 0.5078, 0.6439], ["Mg", 0.052, 0.53, 0.6335], ["Mg", 0.1972, 0.7159, 0.5151], ["Mg", 0.6484, 0.6153, 0.5109], ["O", 0.8271, 0.2596, 0.6173], ["O", 0.9881, 0.7787, 0.8568], ["Mg", 0.4902, 0.2789, 0.6778], ["Mg", 0.3875, 0.1694, 0.5179], ["O", 0.2383, 0.262, 0.7995], ["O", 0.9452, 0.4838, 0.5838], ["O", 0.2074, 0.5446, 0.5324], ["Mg", 0.8011, 0.5583, 0.7041], ["O", 0.4174, 0.1732, 0.632], ["Mg", 0.7687, 0.4116, 0.5931], ["Mg", 0.8715, 0.8942, 0.6283], ["O", 0.8695, 0.3687, 0.9838], ["Mg", 0.7516, 0.0838, 0.6833], ["Mg", 0.3404, 0.3449, 0.7516]]}, "definitions": "The barrier for holes is the channel's valence edge less the insulator's, and that for electrons is the insulator's conduction edge less the channel's. By our own rule, the glass's valence edge passes over one filled level for every 20 anions, which in oxides usually puts it 0.2 to 0.7 eV under the highest, and with nitrogen can put it further. Its conduction edge passes over up to as many empty levels that are spread over fewer than ten atoms.", "notes_on_the_results": {"why_null": "Most of this design's stacks have no gap, so charge can cross their interfaces and pin the line-up. The mean barriers are left null, as are those of each stack with no gap."}, "run_times": ["r²SCAN and HSE06 on the channel's crystal in our DFT code (8 atoms): 26 s on 16 vCPUs (Intel Xeon).", "melt, quench and vibrations of the glass with PET-MAD, 6 runs (132 atoms): 2,167 to 2,276 s each on 4 vCPUs (AMD EPYC).", "r²SCAN relaxation of the glass in our DFT code, 6 runs (132 atoms): 111 to 925 s each on 16 vCPUs (AMD EPYC, Intel Xeon).", "levels of the glass in our DFT code, once with HSE06 and twice with dielectric-dependent PBE0, 6 runs (132 atoms): 323 to 548 s each on 16 vCPUs (AMD EPYC).", "melt and quench of the insulator on the channel with PET-MAD, 4 runs (250 atoms): 1,084 to 1,535 s each on 16 vCPUs (AMD EPYC).", "r²SCAN dynamics of the stack in our DFT code, 156 runs (250 atoms): 486 to 2,977 s each on 16 vCPUs (AMD EPYC, Intel Xeon).", "r²SCAN relaxation of the stack in our DFT code, 8 runs (250 atoms): 87 to 351 s each on 16 vCPUs (AMD EPYC, Intel Xeon)."]}